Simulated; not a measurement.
{"property": "binding of a point defect to a dislocation", "host": "AlN", "host_structure": "wurtzite", "dislocation": "threading edge (a-type) dislocation", "burgers_vector": "1/3⟨11-20⟩, 3.11 Å long", "line": "[0001]", "glide_plane": "{1-100}", "form": "4 ring (rings as seen along the line)", "defect": "Sc in place of Al", "series": ["Substitutes for Al, and its vacancy, at the threading edge (a-type) dislocation (4 ring) in AlN, by defect", "Sc in place of Al at the dislocations of AlN, by dislocation"], "definition": "The defect's energy in the perfect crystal less that at its best place found at the core, each over the same cell without it, so that a positive value means attraction. The defect is defined by the atoms added and removed, and may take any shape. The main value has the Fermi level at the middle of each method's own gap, and on each side the charge that HSE06 makes stable there, among those found. The cores' own bands keep their filling.", "cell": "A periodic cell of 680 atoms, 10.0 Å long along the line, has two straight dislocations of opposite sign. Each lies 18 Å from the nearest other, and the cell was strained to cancel its mean stress, except along the line. One dislocation takes the defect.", "method": "Plane-wave PAW DFT in our DFT code, at 0 K, with no vibrations or spin–orbit coupling. Every run has a cutoff of 330 eV (the middle of its fade, and below the program's default for many elements) and Gaussian smearing of 0.01 eV. r²SCAN relaxed the structures, at its own lattice. The values in HSE06 and a dielectric-dependent r²SCAN hybrid (23.6% exact exchange, which is 1/ε∞ in r²SCAN) are single points on those. Each supercell's energy follows our DFT code's search for lower electronic states, magnetic ones included. The reference is a perfect supercell of 672 atoms with the same length along the line. Forces are under 0.02 eV/Å, at the k-point (¼, ¼, ¼). Charged cells have Kumagai and Oba's correction, with r²SCAN's static permittivity (a mean of 8.2), and the two cells are aligned by the potential at the atoms farthest from the cores. A charge counts only where our own test finds its carriers bound to the defect, and not spread through the cell or along a core. A carrier that only a hybrid's own relaxation would trap is missed.", "search": "At the core the learned potential PET-MAD made 63 relaxations, from unlike sites and from random leaps. At each charge of the main search another learned potential relaxed 42 starts. DFT relaxed 16 structures: the lowest of those and some sites picked for their strain or bonding, and at other charges its own lowest and some with a bond opened. The perfect crystal was searched likewise, with 4 in DFT.", "known_errors": "This kind of calculation missed its small check against measurements. In Si, r²SCAN binds neutral O 44% and neutral B 90% more strongly than measured, and neutral Au 53% more weakly, though measurements average over sites. A weaker check of sites, mostly against images of nitride alloys, passed with 9 of 10: in eight cases in GaN, AlN and diamond (four from one experiment) r²SCAN puts the solute on the observed side of the core, as its size alone would, and in GaN it picks the dislocation that gathers more Al, but not the one that gathers more Mg. Binding energies in other hosts, and the charge levels, are unchecked. In 15 repeats, a cell with 1.8 times the atoms changed r²SCAN's binding by 0.025 eV (3%) on average, and by up to 0.08 eV (20%) for a charged dopant in GaAs. In 5, a longer line changed it by 0.016 eV (1%) on average. In 29 random cases, two searches from different seeds, one twice as wide and neither with exchanges of atoms, gave main values within 0.05 eV in 25. For a vacancy and an interstitial in SiC they differed by 0.6 and 0.7 eV (19 and 66%). In 6 cases the energy at some charge differed by over 0.1 eV, so the other charges and the levels are less sure. On 67 bindings in 14 semiconductors, r²SCAN in VASP differed by 0.024 eV (2%) on average, and at most by 0.18 eV (43%), for Cu in InP. That leaves out five in which VASP ended in another spin state, and those in which it gave no value. In 58 tests of r²SCAN, PBEsol and RPBE on small cells, these settings gave forces within 0.5% of those at 600 eV with the default cores.", "doubts": ["Some of these results are doubtful; see the notes after them."], "charge": {"at_the_core": 0, "in_the_perfect_crystal": 0}, "binding_energy_eV": {"r²SCAN": 2.35, "HSE06": 2.33, "dielectric-dependent r²SCAN hybrid": 2.5}, "agreement": "All find attraction. They span 0.17 eV, or 7% of their mean size.", "by_charge": {"+2": {"r²SCAN at the core": "leaves holes in a band", "r²SCAN in the perfect crystal": "leaves holes in a band"}, "+1": {"r²SCAN at the core": "leaves holes in a band", "r²SCAN in the perfect crystal": "not calculated"}, "0": {"r²SCAN at the core": "5 N at 2.19–2.29 Å, 0.0 μB", "r²SCAN in the perfect crystal": "4 N at 2.04–2.08 Å, 0.0 μB", "binding_eV": {"r²SCAN": 2.35, "HSE06": 2.33}}, "−1": {"r²SCAN at the core": "5 N at 2.11–2.57 Å, 1.0 μB, but not stable while the clean core is neutral, so the core itself may hold these carriers", "r²SCAN in the perfect crystal": "leaves electrons in a band"}, "−2": {"r²SCAN at the core": "4 N at 2.05–2.29 Å, 0.0 μB, but not stable while the clean core is neutral, so the core itself may hold these carriers", "r²SCAN in the perfect crystal": "leaves electrons in a band"}}, "charge_levels": {"about": "Transitions between the charges that count, in eV above the perfect crystal's valence edge, so with no shallow, hydrogen-like ones. HSE06 has only the charges that r²SCAN makes stable, or nearly so, in or near its gap, at the core or in the crystal. The core's are given only within the window in which the clean core stays neutral, as judged by the clean array's bands and by opening a bond to trap two carriers, with like trials of one. Here it's narrowed by a deeper trap, which separate runs found by relaxing a guest's charged form without the guest.", "r²SCAN": {"crystal's_gap": 4.91, "in_the_perfect_crystal": "none found", "window": [0.56, 3.09], "at_the_core": "none found", "binding_eV_with_the_Fermi_level_at_the_window's_ends": [2.35, 2.35]}, "HSE06": {"crystal's_gap": 5.59, "in_the_perfect_crystal": "none found", "window": [0.63, 3.72], "at_the_core": "none found", "binding_eV_with_the_Fermi_level_at_the_window's_ends": [2.33, 2.33]}}, "by_place": {"about": "r²SCAN's binding at each unlike place that it relaxed, with the charge 0 there and in the perfect crystal. It leaves out 1 where the defect didn't hold that charge or the other dislocation changed, which may be lower.", "columns": ["x from the core's middle (Å)", "y", "the clean site's volume (% over the crystal's)", "nearest atoms", "binding (eV)"], "rows": [[0.0, 0.4, 8.5, "5 N at 2.19–2.29 Å", 2.35], [0.1, 0.3, 8.5, "5 N at 2.18–2.46 Å", 2.16], [-1.8, 1.4, 12.4, "3 N at 2.01–2.15 Å", 1.43], [13.2, -0.7, -1.1, "4 N at 2.03–2.07 Å", -0.11, "between the dislocations"], [0.0, -2.5, -8.9, "4 N at 1.99–2.04 Å", -0.71]]}, "structures_in_r²SCAN": {"about": "Of the main states. Atoms are given in Å from the guest, with z along the line, and at the core y normal to {1-100}. The crystal's nearest neighbours are 1.89 Å apart. A Löwdin charge depends on its basis, and suits only a comparison of the two places.", "clean_core": {"period_ang": 4.98, "in_4.98_ang_of_line": {"rings_of_3_4_5_or_7_atoms": {"4": 2}, "atoms_without_their_four_usual_neighbours": {"Al bonded to 5 N": 1, "N bonded to 5 Al": 1}}, "shortest_and_longest_bonds_ang": {"Al–N": [1.82, 2.23]}, "least_and_greatest_bond_angle_deg": [71, 149]}, "at_the_core": {"ang_from_the_core's_middle": 0.4, "side": "level with its middle", "clean_site's_Voronoi_volume_percent_over_the_crystal's": 8.5, "clean_site's_neighbours": {"N": 5}, "electron's_potential_energy_at_the_clean_site_over_the_far_atoms'_eV": -1.18, "nearest_atoms": "5 N at 2.19–2.29 Å", "ang_off_its_site": 0.15, "host_atoms_that_moved_over_0.3_bonds": 0, "Lowdin_charge_e": 1.31, "moment_added_to_the_cell_muB": 0.0, "atoms": ["Sc 0.00 0.00 0.00", "N -1.31 -1.70 -0.45", "N 1.32 -1.71 -0.44", "N 1.91 1.11 -0.40", "N 0.00 -0.03 2.26", "N -1.94 1.14 -0.40", "N 0.11 -0.08 -2.79", "Al 0.00 -2.82 0.17", "Al 1.84 1.10 -2.29", "Al -1.25 -1.75 -2.28", "Al 1.27 -1.76 -2.29", "Al -1.96 1.17 -2.26", "Al 1.71 2.88 0.19", "Al -1.75 2.91 0.19"]}, "in_the_perfect_crystal": {"nearest_atoms": "4 N at 2.04–2.08 Å", "ang_off_its_site": 0.07, "host_atoms_that_moved_over_0.3_bonds": 0, "Lowdin_charge_e": 1.18, "moment_added_to_the_cell_muB": 0.0, "relaxation_volume_from_the_cell's_pressure_ang3": 7.1, "atoms": ["Sc 0.00 0.00 0.00", "N 1.70 -0.98 -0.57", "N -1.70 -0.98 -0.57", "N 0.00 1.96 -0.57", "N 0.00 0.00 2.08", "N 0.00 0.00 -2.96", "Al 1.59 -0.92 -2.45", "Al 0.00 1.84 -2.45", "Al -1.59 -0.92 -2.45", "Al 0.00 1.81 2.59", "Al -1.57 -0.90 2.59", "Al 1.57 -0.90 2.59", "Al -1.57 2.74 0.07", "Al 3.16 -0.01 0.07", "Al 1.57 2.74 0.07", "Al -3.16 -0.01 0.07", "Al 1.59 -2.73 0.07", "Al -1.59 -2.73 0.07"]}}, "notes_on_the_results": {"doubts": ["With the guest replaced by Al again, the dislocation relaxed up to 0.23 eV below the clean cell in r²SCAN. In every method such a fall is taken off the binding of each state whose core has changed in that way, which the main one's hasn't. A state that is only about halfway there is unsure by the whole fall, and a level includes any difference between its two charges' falls."]}, "run_times": ["r²SCAN relaxation of the host alone in the dipole's cell, with a search for lower electronic states, in our DFT code (680 atoms): 462 s on 16 vCPUs (AMD EPYC).", "a search of a defect's sites and shapes, with the learned potential PET-MAD, 2 runs (672 to 680 atoms): 222 to 390 s each on 16 vCPUs (AMD EPYC, Intel Xeon).", "r²SCAN relaxation of the defect in the dipole's cell, with a search for lower electronic states, in our DFT code, 16 runs (680 atoms): 27 to 209 s each on one H100.", "relaxations with a learned potential, and not DFT, 9 runs (672 to 680 atoms): 6 to 25 s each on one shared H100.", "r²SCAN relaxation of the host after the guest has left, in the dipole's cell, with a search for lower electronic states, in our DFT code, 3 runs (680 atoms): 24 to 26 s each on one H100.", "HSE06 single point of the defect in the dipole's cell, with a search for lower electronic states, in our DFT code, 3 runs (680 atoms): 41 to 42 s each on one H100.", "HSE06 single point of the host alone in the dipole's cell, with a search for lower electronic states, in our DFT code (680 atoms): 38 s on one H200.", "HSE06 single point of the host after the guest has left, in the dipole's cell, with a search for lower electronic states, in our DFT code (680 atoms): 40 s on one H100.", "r²SCAN relaxation of carriers that the clean core traps, in the dipole's cell, with a search for lower electronic states, in our DFT code, 4 runs (680 atoms): 784 to 5,592 s each on 16 vCPUs (AMD EPYC, Intel Xeon).", "r²SCAN relaxation of the host after the guest has left, in the dipole's cell, with a search for lower electronic states, in our DFT code (680 atoms): 2,333 s on 16 vCPUs (Intel Xeon).", "HSE06 single point of carriers that the clean core traps, in the dipole's cell, with a search for lower electronic states, in our DFT code (680 atoms): 1,411 s on 32 vCPUs (Intel Xeon).", "HSE06 single point of the host after the guest has left, in the dipole's cell, with a search for lower electronic states, in our DFT code (680 atoms): 1,830 s on 32 vCPUs (Intel Xeon).", "dielectric-dependent r²SCAN hybrid single point of the defect in the dipole's cell, with a search for lower electronic states, in our DFT code (680 atoms): 57 s on one H100.", "dielectric-dependent r²SCAN hybrid single point of the host alone in the dipole's cell, with a search for lower electronic states, in our DFT code (680 atoms): 60 s on one H200.", "r²SCAN relaxation of the host alone in the perfect supercell, with a search for lower electronic states, in our DFT code (672 atoms): 371 s on 16 vCPUs (AMD EPYC).", "r²SCAN relaxation of the defect in the perfect supercell, with a search for lower electronic states, in our DFT code, 4 runs (672 atoms): 26 to 77 s each on one H100.", "HSE06 single point of the defect in the perfect supercell, with a search for lower electronic states, in our DFT code (672 atoms): 41 s on one H100.", "HSE06 single point of the host alone in the perfect supercell, with a search for lower electronic states, in our DFT code (672 atoms): 45 s on one H200.", "dielectric-dependent r²SCAN hybrid single point of the defect in the perfect supercell, with a search for lower electronic states, in our DFT code (672 atoms): 54 s on one H100.", "dielectric-dependent r²SCAN hybrid single point of the host alone in the perfect supercell, with a search for lower electronic states, in our DFT code (672 atoms): 54 s on one H200."]}